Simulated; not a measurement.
{"formula": "In2GeS4", "space_group": "C2/m", "property": "refractive index and optical absorption", "method": {"name": "r²SCAN by independent particles, moved to HSE06's gap, without excitons, local fields, phonons or spin–orbit coupling", "program": "dft", "known_error": "In our tests on 54 crystals with direct gaps over 1.2 eV, it missed the refractive index measured below the gap by 3% on average, while Abbe numbers were about a quarter too high, and absorption near the edge was often only half the measured."}, "notes": ["The onsets share the error of HSE06's gap. In our tests on 150 semiconductors to which it gave 1 to 4 eV, HSE06 missed the measured gap by 0.3 eV on average, and was up to about 1 eV too narrow in ionic ones.", "Coordinates of k are in the reciprocal axes of the conventional cell."], "caution": "The crystal's structure or ground state is in some doubt; see the notes after the results.", "values": {"refractive_index_at_long_wavelengths": 3.09, "electronic_permittivity": 9.52, "refractive_index_at_589_nm": 3.67, "refractive_index_at_589_nm_by_polarisation": {"at 14° from c": 3.33, "along b": 3.59, "at 39° from a": 4.06}, "birefringence_at_long_wavelengths": 0.305, "birefringence_at_589_nm": 0.725, "abbe_number": null, "onset_of_direct_absorption_at_1_per_μm_eV": 1.85, "onset_above_band_gap_eV": 0.7, "onset_of_direct_absorption_at_10_per_μm_eV": 1.96, "direct_absorption_at_589_nm_per_μm": 15, "efficiency_of_an_ideal_solar_cell_0.5_μm_thick_by_direct_absorption_percent": 15.0}, "structure": {"cell": {"a": 13.735, "b": 3.85, "c": 6.51, "beta": 114.57}, "sites": [["In", "4i", 0.2741, 0, 0.2865], ["Ge", "2a", 0, 0, 0], ["S", "4i", 0.1263, 0, 0.4474], ["S", "4i", 0.3612, 0, 0.007]], "relaxed_in": "r²SCAN", "starting_structure": "a calculated one from the Alexandria database"}, "ground_state": {"method": "r²SCAN", "program": "dft", "energy_above_hull_meV_per_atom": 80, "magnetic_order": "none"}, "notes_on_the_results": {"notes": ["Every transition is moved up by 0.39 eV, which makes the least direct gap 1.73 eV, as in HSE06. The band gap in HSE06 is 1.15 eV, and without phonons nothing is absorbed between the two.", "The transition across r²SCAN's least direct gap, at a point near k = (0.88, 0, −0.37), is weak: its Kane energy 2|p|²/m is 0.32 eV, as a mean over polarisations. The first transition at that point whose mean Kane energy is 1 eV or more lies 1.19 eV higher.", "Some polarisation reaches 1 per μm at 1.74 eV, and at 1.86 eV all of them do, a spread of 0.12 eV. The first polarisation lies at 18° from c and the last at 51° from c, 69° apart.", "Up to 9 eV, the mean ε₂, smoothed, has a peak of 13 at 5.0 eV.", "Light of 589 nm lies above the direct gap, so the index there is the real part of a complex one, which we haven't tested and which can change fast with the wavelength. The mean index doesn't rise from 656 nm to 486, where it is 3.97 and 3.33, so it has no Abbe number.", "Sunlight (AM1.5G) offers 42.6 mA/cm² above the band gap of 1.15 eV, of which a film 500 nm thick on a mirror, with no reflection at its front, absorbs 19.6 by direct transitions. With only the radiative loss of a perfect absorber with that gap, a film's efficiency would be 15.0%. With so indirect a gap a real film also absorbs with a phonon's help, as silicon does, and could be far more efficient.", "The remaining notes are on the crystal's structure and ground state.", "Another structure of this formula, one built by analogy with a form of PbIn₂S₄, in space group Pnma, lies 38 meV per atom below the crystal.", "At its size, the gap in r²SCAN is typically 20 to 40% too narrow, by our tests, and can be under half the real one."]}, "run_times": {"this_property": ["HSE06 single point with band energies (7 atoms, 108 k-points, bands at 8 k-points): 13 s on 16 vCPUs (AMD EPYC).", "r²SCAN single point with independent-particle optics, 2 runs (7 atoms, 192 k-points): 11 s (1 k-point for the optics, 11 empty bands) and 4.6 min (30 empty bands) on 4 vCPUs (AMD EPYC).", "Together these used 23 vCPU-minutes."]}}